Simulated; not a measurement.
{"formula": "MgCO3", "space_group": "R-3c", "property": "the electronic and static permittivities, Born charges and optical vibrations at Γ", "method": {"name": "a repeat of the dielectric response, starting from the crystal as relaxed in r²SCAN", "program": "VASP 6.6.1", "run_in": "r²SCAN", "the_first_calculation_was_run_in": "r²SCAN", "as_run": ["VASP calculated the response to a field from finite fields, and the vibrations at Γ from displacements in r²SCAN, for the crystal as our DFT code relaxed it."], "by_quantity": ["birefringence: r²SCAN, of the electrons alone, at long wavelengths; in size", "refractive index: r²SCAN, of the electrons alone, at long wavelengths"], "the_first_calculation_in_general": "Perturbation theory gives the electronic permittivity and, except in most magnets, the Born charges. Where it can't take the ground state's functional, another stands in. Harmonic vibrations give the ions' part. Against measurements, r²SCAN's electronic permittivity was typically 5% off (HSE06's 2%), at worst 31% high or 66% low, and the top frequency 3%. Across 120 crystals, r²SCAN's static permittivity was typically 4% off below 20, and 21% above. Our DFT code gives the electrons' response and force constants. A repeat uses VASP. Our own scripts take slopes where runs give only forces or Berry phases, impose symmetry and sum rules, find the modes, and apply Gonze and Lee's formulas.", "caveats": ["VASP's response to a field is on a fixed k-mesh, and unlike our DFT code's has no test of its own error."]}, "notes": ["VASP calculated the response to a field from finite fields, and the vibrations at Γ from displacements in r²SCAN, for the crystal as our DFT code relaxed it.", "VASP's response to a field is on a fixed k-mesh, and unlike our DFT code's has no test of its own error. We set its finite fields up to 2.5 times as strong as those from which VASP warns of tunnelling."], "structure": {"cell": {"a": 4.636, "c": 14.949}, "sites": [["Mg", "6b", 0, 0, 0], ["C", "6a", 0, 0, 0.25], ["O", "18e", 0.277, 0, 0.25]], "relaxed_in": "r²SCAN", "starting_structure": "a measured one from the Crystallography Open Database"}, "values": {"electronic_permittivity": 2.63, "static_permittivity": 6.5, "refractive_index": 1.623, "birefringence": 0.175, "lowest_optical_vibration_at_Γ_in_cm⁻¹": 218, "highest_vibration_at_Γ_without_the_longitudinal_shift_in_cm⁻¹": 1450, "highest_vibration_at_Γ_with_the_longitudinal_shift_in_cm⁻¹": 1602}, "notes_on_the_results": {"notes": ["Electronic permittivity ε∞, with the ions held: 2.82 in the plane of a and b and 2.26 along c, with a mean of 2.63. Well below the gap and above the vibrations, the mean gives a refractive index of 1.623, and the birefringence is 0.175, with the lower index for a field along c.", "Born charges in e, as means over directions: Mg +2.22, C +2.22 (principal values +0.53, +3.07 and +3.07), O −1.48 (principal values −2.39, −1.22 and −0.83).", "Static permittivity, with the ions free and the cell held: 7.05 in the plane of a and b and 5.40 along c, with a mean of 6.50. Of the 3.87 that the ions add to the mean, 1.56 comes from the vibration at 365 cm⁻¹ (kinetic energy 58% Mg and 38% O), 0.65 from that at 237 cm⁻¹ (65% O and 33% Mg) and 0.53 from that at 231 cm⁻¹ (83% O and 17% Mg). The polar vibrations' mean frequency, weighted by what each adds and taken over inverse squares, is 316 cm⁻¹.", "Optical vibrations at Γ, without the longitudinal shift, run from 218 to 1450 cm⁻¹, and number 27. The lowest one's kinetic energy is 82% O and 18% C, and the highest one's 75% C and 25% O. With the field that a long polar wave brings, the highest frequency in any direction is 1602 cm⁻¹."]}, "run_times": {"this_calculation": ["VASP, r²SCAN finite-field permittivity and Born charges with their ground state (10 atoms, 4×4×4 k-mesh): 9.3 min on 16 vCPUs (AMD EPYC).", "VASP, r²SCAN forces in one displaced cell for Γ phonons, 5 runs (10 atoms, 100 k-points): 37 to 56 s each on 16 vCPUs, summing to 3.7 min.", "Together these used 3.5 vCPU-hours."]}}